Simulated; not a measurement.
{"formula": "Ho2HgO4", "space_group": "C2/m", "property": "large polarons", "method": {"name": "r²SCAN, by Fröhlich's model and Feynman's solution of it, from the band masses, the Born charges and the vibrations at Γ", "program": "our DFT code", "known_error": "In our tests on six simple semiconductors and halides, the electrons' coupling lay within 20% of the value that follows from measurements in five (listed by Devreese, arXiv:cond-mat/0004497) and was half of it in CuCl (whose measured phonon we took from memory), and holes, edges of d or f bands and compounds of Pb, Bi or Po weren't tested; none of those tests used our PAW files with 4f in the core."}, "notes": ["Spin–orbit coupling is left out. Where an edge is made of the levels of Hg, other than s levels, it can change that carrier's mass severalfold, and the other values change with the mass.", "With 4f held in the core, the band edges are those of the other electrons, and the real crystal may have a 4f level between them.", "Masses are in electron masses, at the polar phonons' energy from each band edge, and α is the Fröhlich coupling. The model leaves out short-range forces, which can trap a carrier whatever its α.", "Here k is in the reciprocal vectors of the cell that is given.", "The remaining notes are on the crystal's structure and ground state.", "Ho is calculated as trivalent, with its 4f electrons held in the core, so their moment and levels are left out. Its PAW file is pslibrary's, regenerated with an added f projector that was set by agreement with VASP.", "The gap in r²SCAN is usually too narrow, but the 4f levels that are left out, above all Pr's and Tb's, can really lie inside a wide gap, and make the real one narrower still.", "The ground state's values with spin–orbit coupling are our DFT code's without it, plus the changes that VASP finds in r²SCAN, since our DFT code can't add it with our PAW files that hold 4f electrons in the core."], "structure": {"cell": {"a": 13.477, "b": 3.58, "c": 10.008, "beta": 122.64}, "sites": [["Ho", "4i", 0.1188, 0, 0.4617], ["Ho", "4i", 0.3401, 0, 0.1993], ["Hg", "4i", 0.3869, 0, 0.8387], ["O", "4i", 0.0825, 0, 0.6526], ["O", "4i", 0.2669, 0, 0.3872], ["O", "4i", 0.298, 0, 0.946], ["O", "4i", 0.4653, 0, 0.7181]], "relaxed_in": "r²SCAN", "starting_structure": "a measured one from the Crystallography Open Database"}, "values": {"electron_frohlich_coupling": 2.62, "electron_polaron_binding_meV": 157, "electron_polaron_mass_m_e": 2.1, "hole_frohlich_coupling": null, "hole_polaron_binding_meV": null, "hole_polaron_mass_m_e": null, "mean_longitudinal_polar_phonon_meV": 57}, "ground_state": {"method": "r²SCAN", "program": "our DFT code", "energy_above_hull_meV_per_atom": 0, "magnetic_order_without_4f_moments": "none"}, "notes_on_the_results": {"notes": ["ε∞ is 4.44 and ε₀ is 13.5, and 1/ε∞ − 1/ε₀, as a mean over directions, is 0.150. The longitudinal polar modes that screen most lie between 42 and 86 meV.", "Electrons, at Γ: the conductivity mass is 1.1, and α uses ⟨√m⟩² = 1.3. Summed over the polar modes, α is 2.62, and with a mean phonon of 58 meV the length √(ħ/2mω) is 7.3 Å. The polaron is bound by 157 meV, and its mass is 2.1. With the band's anisotropy, the coupling is taken to add to the polaron's mass as α = 2.96 would in a round band. By direction and band, the masses run from about 0.69 to 3.1 or more, so one mass stands for them only roughly.", "Holes, at a point near k = (1, 0.33, 0): the conductivity mass is 2.0, and α uses ⟨√m⟩² = 2.7. Summed over the polar modes, α is 3.84, and with a mean phonon of 58 meV the length √(ħ/2mω) is 5.0 Å. The polaron is bound by 234 meV, and its mass is 5.9. With the band's anisotropy, the coupling is taken to add to the polaron's mass as α = 4.36 would in a round band. By direction and band, the masses run from about 1.3 to 9.1 or more, so one mass stands for them only roughly. So heavy a carrier, with so short a length, may really be a small polaron, which this model doesn't describe. None of these numbers for the holes counts as a value, since in r²SCAN another valley at the zone-boundary point k = (1, 0, −0.5), or a flat stretch of the band, lies within 0.05 eV of their edge, and the model leaves that out."]}, "run_times": {"this_property": ["Our DFT code, r²SCAN DFPT Γ-point phonons, permittivity and Born charges with their ground state (14 atoms, 80 k-points, 480-point k-mesh for the field's response in a reduced basis): 14 min on 16 vCPUs (AMD EPYC).", "Our DFT code, r²SCAN single point with band energies, 2 runs (14 atoms, 54 k-points): 10 s (bands at 105 k-points) and 15 s (bands at 197 k-points) on 16 vCPUs (AMD EPYC).", "Our DFT code, r²SCAN single point with band energies, 4 runs (14 atoms, 54 k-points): from 10 s (bands at 1 k-point) to 19 s (bands at 39 k-points) on 4 vCPUs (AMD EPYC), summing to 61 s.", "Together these used 3.9 vCPU-hours."]}}